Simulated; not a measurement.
{"formula": "SrCaCuO3", "space_group": "C2/m", "property": "relaxed structure and formation energy", "method": {"name": "r²SCAN+U (U = 3 eV on Cu)", "program": "dft", "known_error": "On oxides, oxysalts and halides of mono- and divalent Cu in our tests, each left out of the fit of its elements' energies, it missed measured formation enthalpies by 0.02 eV per atom on average. Its competing phases and elements may have used one too. Put on one zero, their energies agreed within 0.13 meV per atom in nine of ten, but about one magnetic run in fifty ended in another state."}, "notes": ["A learned potential took the relaxation's first steps, and DFT finished it. No distortion of lower symmetry was looked for, except any that an order of spins or orbitals brings, so the crystal may be unstable against one.", "The hull is built from a list of measured and predicted phases of these elements, in the same method. Most of those were relaxed by a learned potential and then loosely by DFT, which in a few left the potential's cell as it was.", "The energies of the metals with a U, and of O₂, F₂ and Cl₂, each have a shift that is fitted to measured formation enthalpies.", "A label such as O1 counts that element's sites, in the structure's order.", "The formation energy is relative to fcc Sr (ferromagnetic in r²SCAN, unlike the real metal; the moments lower it by about 8 meV per atom), fcc Ca, Cu's fitted energy and O₂'s fitted energy.", "Its gap is called direct or indirect in the zone of the magnetic cell, which is twice as large as the crystal's primitive cell and folds its bands.", "In our tests on ten oxides and oxychlorides of divalent Cu, the gap in r²SCAN with a U missed measured ones by 0.4 eV on average, and was from 1.0 too narrow to 0.4 too wide.", "r²SCAN+U can choose the wrong magnetic order, or give one to a crystal that really has none."], "caution": "Some of these results are doubtful; see the notes after them.", "values": {"formation_energy_eV_per_atom": -2.417, "energy_above_hull_meV_per_atom": 9, "band_gap_eV": 1.76, "gap_is_direct": false, "least_direct_gap_eV": 1.85, "density_g_per_cm3": 4.93, "volume_Å3_per_atom": 13.44, "magnetic_order": "antiferromagnetic", "kind_of_order_is_decided_in_this_method": true, "net_moment_μB_per_formula_unit": 0.0, "dimensions_of_bonding": 3, "is_polar": false, "nearest_neighbours_Å": {"Cu–O": 1.92, "Ca–O": 2.37, "Sr–O": 2.44}, "neighbours": {"Sr": "7 O at 2.44 to 2.62 Å", "Ca": "7 O at 2.37 to 2.52 Å", "Cu": "4 O (2 at 1.92, 1 at 1.96 and 1 at 1.97 Å) [CuO₄ square]", "O1": "2 Cu at 1.92 Å (180° apart), 2 Ca at 2.42 and 2.45 Å and 2 Sr at 2.55 and 2.59 Å", "O2": "1 Cu at 1.97 Å, 3 Ca (1 at 2.37 and 2 at 2.50 Å) and 2 Sr at 2.60 Å", "O3": "1 Cu at 1.96 Å, 3 Sr (1 at 2.44 and 2 at 2.62 Å) and 2 Ca at 2.52 Å"}, "shortest_distances_of_other_pairs_Å": {"Ca–Cu": 3.08, "Cu–Cu": 3.14, "Sr–Cu": 3.2, "Sr–Ca": 3.35, "Ca–Ca": 3.56, "Sr–Sr": 3.62}, "lowest_mixture_of_other_formulas": [{"formula": "SrCuO2", "space_group": "Cmcm", "share_of_atoms": 0.667, "formation_energy_eV_per_atom": -1.993, "structure_is_from": "the Materials Project"}, {"formula": "CaO", "space_group": "Fm-3m", "share_of_atoms": 0.333, "formation_energy_eV_per_atom": -3.293, "structure_is_from": "the Materials Project"}], "energy_above_that_mixture_meV_per_atom": 9}, "structure": {"cell": {"a": 12.873, "b": 3.841, "c": 6.761, "beta": 105.16}, "sites": [["Sr", "4i", 0.1474, 0, 0.0755], ["Ca", "4i", 0.1495, 0, 0.5722], ["Cu", "4i", 0.4987, 0, 0.7315], ["O", "4i", 0.0008, 0, 0.2675], ["O", "4i", 0.3399, 0, 0.6591], ["O", "4i", 0.344, 0, 0.1837]], "relaxed_in": "r²SCAN+U (U = 3 eV on Cu)", "before_relaxation": {"source": "a calculated one from the Alexandria database", "space_group": "C2/m", "cell": {"a": 12.878, "b": 3.9, "c": 6.85, "beta": 105.38}, "sites": [["Sr", "4i", 0.147, 0, 0.0755], ["Ca", "4i", 0.1485, 0, 0.5717], ["Cu", "4i", 0.4986, 0, 0.7326], ["O", "4i", 0.0007, 0, 0.2668], ["O", "4i", 0.3402, 0, 0.6596], ["O", "4i", 0.3444, 0, 0.1833]]}}, "notes_on_the_results": {"notes": ["Another structure of this formula, one from the Materials Project in space group Imm2, lies 12 meV per atom above the crystal.", "Occupations of the d shells' natural orbitals, out of 1 for each spin, with U = 3 eV on Cu: Cu, majority 1.00 × 3, 0.97 × 2 and minority 1.00 × 3, 0.96, 0.49.", "The electrons with a U may settle in several states, and this is the lowest that a search found in this cell."]}, "run_times": {"relaxation_and_ground_state": ["The learned potential PET-MAD, first guess at the structure, which DFT may not use (12 atoms): 15 s on 4 vCPUs (AMD EPYC).", "r²SCAN+U single point, 11 runs: from 15 s to 25 s (both of those: 12 atoms, 72 k-points, spin-polarised) on 4 vCPUs (AMD EPYC), summing to 3.6 min.", "r²SCAN+U single point, 18 runs: from 6 s (12 atoms, 200 k-points, spin-polarised, light settings) to 26 s (24 atoms, 120 k-points, spin-polarised, light settings) on 16 vCPUs (AMD EPYC), summing to 4.8 min.", "r²SCAN+U relaxation, 4 runs: from 17 s (12 atoms, 240 k-points, 5 steps) to 21 s (24 atoms, 36 k-points, spin-polarised, 5 steps) on 16 vCPUs (AMD EPYC), summing to 76 s.", "r²SCAN+U search for the lowest filling of the orbitals, 3 runs (spin-polarised, light settings): from 10 s to 44 s (both of those: 12 atoms, 16 k-points) on 4 vCPUs (AMD EPYC), summing to 82 s.", "r²SCAN+U single point with band energies, 3 runs (24 atoms, 140 k-points, spin-polarised): from 49 s (bands at 90 k-points) to 56 s (bands at 30 k-points) on 16 vCPUs (AMD EPYC), summing to 2.6 min.", "Together these used 2.7 vCPU-hours."]}}